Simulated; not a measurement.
{"step": "CH3N(CH2)CH2* + O* → CH3N(CH)CH2* + OH*", "face": "Mo(110)", "about": "Part of a network of reactions for the thermal atomic layer deposition of Mo on itself. The slab was cut from the crystal at rev-vdW-DF2's lattice (a = 3.149 Å), and is 6.7 Å thick, with its lowest 50% of atoms held. In rev-vdW-DF2's tests of this slab with Cl, CO and an adatom, a finer k-mesh than the energies' moved an energy of adsorption by up to 0.03 eV (1.5%), a wider cell (where the site was the same) by 0.02 eV (0.8%), and more held layers by 0.02 eV (0.9%), where the percentages are of those energies' mean size. ", "method": "Plane-wave PAW DFT in our DFT code. rev-vdW-DF2 made the structures and vibrations, from starts that learned potentials proposed, and r²SCAN+rVV10, optB88-vdW and RPBE are single points on those structures. optB88-vdW is close kin to rev-vdW-DF2, so their agreement shows little, and RPBE has no dispersion, so it binds large fragments too weakly. A star marks what is adsorbed. Each fragment is alone in its cell on a clean face, where a film that grows is crowded and rough. Energies are electronic, with no zero-point energy unless they say so. The slab is Mo64, with its lowest 32 atoms held, in a cell of 1.12 nm² by 25 Å, with a dipole correction. Its k-mesh is 2×2 shifted for structures and 3×3 for energies, which are extrapolated from a Gaussian smearing of 0.2 eV. Each energy had a search for lower electronic states. rev-vdW-DF2's also tested for a magnet, and the other methods have spin only where it found one. Wavenumbers are with the slab held still, so by the reduced mass the stretch of a bond to one of its atoms is too low, by up to about half where that atom is much the lighter. Reactants and products are each at their lowest found, and apart, from runs that aren't among those timed here. Atoms count as bonded within 1.22 times the sum of their covalent radii plus 0.1 Å, and hollows of different stacking aren't told apart.", "search": "The learned potential PET-MAD began 18 scans and 40 guesses with the bonds half made, and refined the lowest, which it also tried at 24 other places. Another learned potential climbed from 32 copies of the lowest tops. DFT tried 4 of the lowest paths, and a lower one may exist. Moves between sites and conformers are taken to be faster than the step. One calculator jumped between all these structures, which is the likely cause of any warning on its trajectory's energy.", "known_errors": ["Against 15 barriers of small molecules on Ru, Rh, Ir and NiAl, derived from measurements (three are those of functionals that match molecular beams, one of them RPBE), the mean absolute error was 0.41 eV (46% of the mean size) in rev-vdW-DF2, 0.50 (55%) in r²SCAN+rVV10, 0.35 (39%) in optB88-vdW and 0.16 (18%) in RPBE. On average rev-vdW-DF2 put the 7 from the gas 0.56 eV (77%) too low, the 5 splittings on the surface 0.29 eV (31%) too low and the 3 recombinations 0.28 eV (22%) too high. In rev-vdW-DF2, 29 differences between them of over 0.2 eV (0.87 on average) were 58% off, and 86% had the right sign. So rev-vdW-DF2 missed our pass mark (0.2 eV and 25%, with differences under 50% off and 85% right in sign). RPBE met it. Trends between faces are barely tested. No measured case had a halogen, a precursor or a large ligand, or was on Mo or a silicide.", "A random 162 steps were searched again on PET-MAD alone, about three times as hard and from another seed. In rev-vdW-DF2 its top was over 0.1 eV lower (about 14% of a typical barrier) in 24, and that much higher in 11. Only 10 of the lower ones were converged saddles that lead to the products, and those were at most 0.5 eV lower.", "As a test of the program alone, VASP made r²SCAN+rVV10 single points on the same structures for 1099 steps of smaller fragments without spin. Its barriers differed from our DFT code's by a mean 0.004 eV (0.6% of their mean size), and by at most 0.03."], "outcome": "The top is a saddle that was converged on DFT's forces, with a negative curvature along its mode. DFT relaxations from its two sides gave the structures before and after it. Those could stop at 0.05 eV/Å, so either may be a shelf and no true minimum.", "top_above_the_reactants_eV": {"rev-vdW-DF2": 1.32, "r²SCAN+rVV10": 1.38, "optB88-vdW": 1.4, "RPBE": 1.38, "range": "0.08 eV, 6% of their mean size (0.08 eV without RPBE)"}, "reaction_energy_eV": {"rev-vdW-DF2": 0.73, "r²SCAN+rVV10": 0.74, "optB88-vdW": 0.75, "RPBE": 0.76, "range": "0.03 eV, 4% of their mean size (0.02 eV without RPBE)", "signs": "agree"}, "rates": {"about": "By transition-state theory, at kT/h over the highest in free energy of the top and the two sides, with no tunnelling, diffusion or count of equivalent paths. Where two fragments meet, a constant is per site, and is to be multiplied by both coverages. The adsorbate's atoms vibrate harmonically on a rigid slab, with imaginary modes and those under 50 cm⁻¹ raised to that, which understates the entropy of what is loosely bound.", "°C": [200, 300, 400], "forward": {"rev-vdW-DF2_zero_point_change_to_the_top_eV": -0.13, "rev-vdW-DF2_prefactor_over_the_top_at_300_°C_per_s": "4.1e+12", "log10_rate_constant_per_s": {"rev-vdW-DF2": [0.0, 2.2, 3.8], "r²SCAN+rVV10": [-0.8, 1.6, 3.3], "optB88-vdW": [-1.0, 1.4, 3.1], "RPBE": [-0.7, 1.7, 3.3], "range": [1.0, 0.8, 0.7], "range_without_RPBE": [1.0, 0.8, 0.7]}}, "backward": {"rev-vdW-DF2_zero_point_change_to_the_top_eV": -0.12, "rev-vdW-DF2_prefactor_over_the_top_at_300_°C_per_s": "3.2e+12", "log10_rate_constant_per_s": {"rev-vdW-DF2": [7.5, 8.4, 9.0], "r²SCAN+rVV10": [6.9, 7.9, 8.6], "optB88-vdW": [6.8, 7.8, 8.5], "RPBE": [7.2, 8.1, 8.8], "range": [0.7, 0.6, 0.5], "range_without_RPBE": [0.7, 0.6, 0.5]}}}, "in_rev-vdW-DF2": {"apart": {"CH3N(CH2)CH2*": "C to 3 Mo; N to 1 Mo; C to 2 Mo", "O*": "O to 3 Mo", "CH3N(CH)CH2*": "C to 2 Mo; N to 1 Mo; C to 3 Mo", "OH*": "O to 3 Mo"}, "along_the_path": {"before": {"eV_against_the_top_on_the_structures_mesh": -1.23, "parting_C1–H3_Å": 1.11, "forming_H3–O12_Å": 2.34, "bonded": "C to 3 Mo; N to 1 Mo; C to 2 Mo; O to 3 Mo"}, "top": {"eV_against_the_top_on_the_structures_mesh": 0.0, "parting_C1–H3_Å": 1.53, "forming_H3–O12_Å": 1.22, "bonded": "C to 3 Mo; H to 1 Mo (×2); N to 1 Mo; C to 2 Mo; O to 3 Mo"}, "after": {"eV_against_the_top_on_the_structures_mesh": -0.46, "parting_C1–H3_Å": 3.06, "forming_H3–O12_Å": 0.97, "bonded": "C to 3 Mo; H to 1 Mo; N to 1 Mo; C to 2 Mo; O to 3 Mo"}}, "at_the_top": {"bonds_to_the_slab_Å": {"C1–Mo(s)": [2.21, 2.28, 2.39], "H2–Mo(s)": [2.09], "H3–Mo(s)": [2.02], "N4–Mo(s)": [2.13], "C5–Mo(s)": [2.28, 2.48], "O12–Mo(s)": [2.1, 2.12, 2.25]}, "own_bonds_Å": {"C1–H2": 1.15, "C1–N4": 1.45, "N4–C5": 1.46, "N4–C8": 1.47, "H3–O12": 1.22}, "bader_charge_e": -1.73, "bader_charges_e": {"C1": -0.35, "N4": -1.04, "C5": -0.07, "C8": 0.32, "O12": -1.12}, "work_function_eV": {"clean": 4.84, "with_it": 4.03}, "d_band_centre_of_the_bonded_atoms_when_clean_eV": -0.21, "largest_move_of_a_slab_atom_Å": 0.13, "wavenumbers_cm-1": "1402i 112 145 190 229 249 308 330 380 401 463 466 483 534 624 688 814 952 1041 1055 1102 1134 1179 1193 1235 1347 1396 1427 1429 1434 2427 2706 2921 2986 3003 3030", "structure_Å": "C1 0.00 0.00 1.59; H2 -0.11 -1.07 2.02; H3 -1.49 0.23 1.85; N4 1.15 0.65 2.18; C5 2.41 -0.06 1.98; H6 3.23 0.40 2.55; H7 2.33 -1.14 2.27; C8 1.00 1.58 3.30; H9 0.12 2.21 3.11; H10 0.86 1.02 4.24; H11 1.89 2.22 3.37; O12 -2.62 0.05 1.41; Mo(s) -1.15 1.06 0.04; Mo(s) -0.09 -1.64 0.01; Mo(s) 1.61 0.97 0.12; Mo(s) 2.66 -1.59 0.04; Mo(s) -3.89 1.06 0.06; Mo(s) -2.87 -1.56 0.08"}}, "run_times": ["a search for a fragment's poses with the learned potential PET-MAD (75 atoms): 311 s on 16 vCPUs (AMD EPYC).", "a search for a step's saddles with the learned potential PET-MAD (76 atoms): 1,304 s on 16 vCPUs (AMD EPYC).", "rev-vdW-DF2 search for a saddle and its ends in our DFT code, with the learned potential PET-MAD choosing the steps, 2 runs (76 atoms): 462 to 772 s each on 16 vCPUs (AMD EPYC).", "rev-vdW-DF2 relaxation of a slab in our DFT code (64 atoms): 29 s on 16 vCPUs (AMD EPYC).", "rev-vdW-DF2 single point on a slab in our DFT code, with a search for lower electronic states, 3 runs (64 to 76 atoms): 20 to 311 s each on 16 vCPUs (AMD EPYC).", "r²SCAN+rVV10 single point on a slab in our DFT code, with a search for lower electronic states, 2 runs (64 to 76 atoms): 166 to 252 s each on 16 vCPUs (AMD EPYC, Intel Xeon).", "optB88-vdW single point on a slab in our DFT code, with a search for lower electronic states, 2 runs (64 to 76 atoms): 41 to 162 s each on 16 vCPUs (AMD EPYC, Intel Xeon).", "RPBE single point on a slab in our DFT code, with a search for lower electronic states, 2 runs (64 to 76 atoms): 45 to 110 s each on 16 vCPUs (AMD EPYC).", "searches for saddles and their ends with a learned potential, and not DFT (76 atoms): 12 s on one shared H100.", "rev-vdW-DF2 force constants of an adsorbate by finite differences in our DFT code, 2 runs (76 atoms): 569 to 780 s each on 16 vCPUs (AMD EPYC, Intel Xeon)."]}